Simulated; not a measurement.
{"formula": "Ba2SrBi2", "space_group": "P-3m1", "property": "band gap under pressure", "method": {"name": "r²SCAN+rVV10, from cells of slightly less and more volume with the shape and atoms relaxed, at 0 K", "program": "dft", "known_error": "In our tests of r²SCAN on nine mostly stiff crystals without moments, the gap's dE/d ln V was on average 1.0 eV from the measured one and its dE/dP 7 meV per GPa, though a soft crystal's error per GPa can be many times that."}, "notes": ["The remaining notes are on the crystal's structure and ground state.", "The ground state's two gaps alone don't show whether spin–orbit coupling has inverted the bands.", "Without spin–orbit coupling, the gap in r²SCAN+rVV10 of a compound of Pb, Bi or Po can be far wider than the real one, as it is in PbTe and Bi₂Te₃.", "With spin–orbit coupling a gap in r²SCAN+rVV10 is usually too narrow, unless the bands are inverted, so it needn't be nearer the real one than the gap without."], "caution": "Some of these results are doubtful; see the notes after them.", "values": {"gap_slope_with_pressure_meV_per_GPa": null, "gap_slope_with_log_volume_eV": null, "least_direct_gap_slope_with_log_volume_eV": -1.43, "hydrostatic_bulk_modulus_GPa": 27.2}, "structure": {"cell": {"a": 5.858, "c": 7.435}, "sites": [["Ba", "2d", "1/3", "2/3", 0.3042], ["Sr", "1a", 0, 0, 0], ["Bi", "2d", "1/3", "2/3", 0.796]], "relaxed_in": "r²SCAN+rVV10", "starting_structure": "a guess, made by putting other elements into another crystal's structure, and relaxing or resizing it with learned potentials"}, "ground_state": {"method": "r²SCAN+rVV10", "program": "dft", "energy_above_hull_meV_per_atom": 49, "band_gap_eV": 0.49, "band_gap_with_spin_orbit_eV": 0.34, "magnetic_order": "none"}, "notes_on_the_results": {"notes": ["With 2% less and more volume (steps of 0.02 in ln V), and the shape and atoms relaxed, the pressure changes by +0.57 and −0.52 GPa, which is a bulk modulus of 27.2 GPa. Each 1% of volume changes a by 0.29% and c by 0.42%.", "The r²SCAN+rVV10 gap changes by −42 meV when squeezed and by −14 meV when stretched. Those make no single slope, as the bottom of the conduction bands moves to another k-point when stretched. The squeezed side alone gives a dE/d ln V of 2.09 eV and the stretched side −0.70, and neither counts as a result.", "The least direct gap changes by +28 meV when squeezed and by −29 meV when stretched, so its dE/d ln V is −1.43 eV and its dE/dP is 52.5 meV per GPa.", "Spin–orbit coupling may invert the bands, and these values, which leave it out, could then be far off.", "The remaining notes are on the crystal's structure and ground state.", "Another structure of this formula, one from Alexandria in space group Cmc2_1, lies 14 meV per atom below the crystal."]}, "run_times": {"this_property": ["r²SCAN+rVV10 relaxation in a fixed cell, 7 runs (5 atoms, 240 k-points): from 6 s (1 step) to 12 s (2 steps) on 16 vCPUs (Intel Xeon), summing to 65 s.", "r²SCAN+rVV10 single point with band energies, 3 runs (5 atoms, 135 k-points, bands at 36 k-points): 12 to 13 s each on 4 vCPUs (Intel Xeon), summing to 38 s.", "Together these used 20 vCPU-minutes."]}}